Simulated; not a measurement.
{"formula": "Ba2HfP2N6", "space_group": "R-3m", "property": "band gap", "method": {"name": "HSE06, without phonons or spin–orbit coupling, but for the values that name the coupling", "program": "dft", "known_error": "In our tests on 150 semiconductors to which it gave 1 to 4 eV, HSE06 missed the measured gap by 0.3 eV on average, and was up to about 1 eV too narrow in ionic ones."}, "notes": ["The change that spin–orbit coupling makes to the gap is from HSE06 made self-consistent with it."], "values": {"band_gap_eV": 2.34, "gap_type": "direct", "valence_top_at": "Γ", "conduction_bottom_at": "Γ", "least_direct_gap_eV": 2.34, "band_gap_with_spin_orbit_eV": 2.34, "least_direct_gap_with_spin_orbit_eV": 2.34}, "structure": {"cell": {"a": 5.705, "c": 17.565}, "sites": [["Ba", "6c", 0, 0, 0.2169], ["Hf", "3a", 0, 0, 0], ["P", "6c", 0, 0, 0.4084], ["N", "18h", 0.1589, 0.8411, 0.5909]], "relaxed_in": "r²SCAN", "starting_structure": "a calculated one from the Alexandria database"}, "ground_state": {"method": "r²SCAN", "program": "dft", "energy_above_hull_meV_per_atom": 96, "band_gap_eV": 1.59, "band_gap_with_spin_orbit_eV": 1.59, "magnetic_order": "none"}, "run_times": {"this_property": ["HSE06 single point with band energies (11 atoms, 4×4×4 k-mesh, bands at 1 k-point): 12 s on 16 vCPUs (AMD EPYC).", "HSE06 single point (11 atoms, 25 k-points): 6 s on 16 vCPUs (AMD EPYC).", "HSE06+SOC single point (11 atoms, 25 k-points): 26 s on 16 vCPUs (AMD EPYC).", "Together these used 12 vCPU-minutes."]}}